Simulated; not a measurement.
{"formula": "Sc2Mn2Fe15", "space_group": "R-3m", "property": "relaxed structure and formation energy", "method": {"name": "r²SCAN", "program": "dft", "known_error": "On magnetic metals in our tests, it missed measured formation enthalpies by 0.08 eV per atom and volumes by 2% on average. Its competing phases and elements may have used any of our builds. Put on one zero, their energies agreed within 0.13 meV per atom in nine of ten, but about one magnetic run in fifty ended in another state."}, "notes": ["The hull is built from a list of measured and predicted phases of these elements, in the same method. Most of those were relaxed by a learned potential and then loosely by DFT, which in a few left the potential's cell as it was.", "In our tests the cohesive energies of 22 transition metals missed by 0.4 eV per atom on average, and a compound carries its elements' errors in proportion.", "The states at the Fermi level are averaged over about 0.1 eV.", "A label such as Fe1 counts that element's sites, in the structure's order.", "Our list of phases has no other structure of this formula, so none was compared.", "r²SCAN puts the magnetic metals Cr, Fe and Co too low in energy beside many of their compounds, so one that has been made can seem unstable, most of all where that element is among its competing phases. In our tests, the formation energies of CoSb, Co₂P, Zr₂Co, HfCo₂, FeGe, FeSi and Cr₃Si lay about 0.1 to 0.2 eV per atom above measured ones, but those of Pt's alloys with Cr or Fe (CrPt₃, FePt, FePt₃ and Fe₃Pt) lay about as far below.", "r²SCAN can give a metal moments that are too large, or that the real one lacks, and can choose the wrong order."], "structure": {"cell": {"a": 8.517, "c": 12.202}, "sites": [["Sc", "6c", 0, 0, 0.3458], ["Mn", "6c", 0, 0, 0.105], ["Fe", "9d", 0.5, 0, 0.5], ["Fe", "18f", 0.3036, 0, 0], ["Fe", "18h", 0.1693, 0.8307, 0.1775]], "relaxed_in": "r²SCAN", "before_relaxation": {"source": "a guess, made by putting other elements into a known structure and scaling its cell", "space_group": "R-3m", "cell": {"a": 8.235, "c": 12.086}, "sites": [["Sc", "6c", 0, 0, 0.3459], ["Mn", "6c", 0, 0, 0.1018], ["Fe", "9d", 0.5, 0, 0.5], ["Fe", "18f", 0.2954, 0, 0], ["Fe", "18h", 0.1662, 0.8338, 0.1784]]}}, "values": {"formation_energy_eV_per_atom": 0.033, "energy_above_hull_meV_per_atom": 86, "cohesive_energy_eV_per_atom": 4.41, "band_gap_eV": 0.0, "states_at_fermi_level_per_eV_per_atom": 0.69, "unenhanced_sommerfeld_coefficient_mJ_per_K2_per_mol_of_atoms": 1.62, "density_g_per_cm3": 6.74, "volume_Å3_per_atom": 13.45, "magnetic_order": "ferrimagnetic", "kind_of_order_is_decided_in_this_method": true, "net_moment_μB_per_formula_unit": 44.39, "dimensions_of_bonding": 3, "is_polar": false, "nearest_neighbours_Å": {"Fe–Fe": 2.42, "Mn–Mn": 2.56, "Sc–Mn": 2.94}, "neighbours": {"Sc": "1 Mn at 2.94 Å and 18 Fe at 2.98 to 3.29 Å", "Mn": "1 Mn at 2.56 Å, 12 Fe (3 at 2.57, 3 at 2.65 and 6 at 2.89 Å) and 1 Sc at 2.94 Å", "Fe1": "8 Fe (4 at 2.42 and 4 at 2.48 Å), 2 Mn at 2.57 Å and 2 Sc at 3.29 Å [icosahedron]", "Fe2": "8 Fe at 2.42 to 2.59 Å, 2 Mn at 2.89 Å and 2 Sc at 2.98 Å", "Fe3": "8 Fe at 2.43 to 2.54 Å, 1 Mn at 2.65 Å and 3 Sc (1 at 2.99, 1 at 3.15 and 1 at 3.23 Å) [distorted icosahedron]"}, "shortest_distances_of_other_pairs_Å": {"Sc–Sc": 3.76}, "lowest_mixture_of_other_formulas": [{"formula": "Sc6Fe23", "space_group": "Fm-3m", "share_of_atoms": 0.509, "formation_energy_eV_per_atom": -0.105, "structure_is_by_analogy": true}, {"formula": "Fe", "share_of_atoms": 0.386}, {"formula": "Mn", "share_of_atoms": 0.105}], "energy_above_that_mixture_meV_per_atom": 86}, "notes_on_the_results": {"notes": ["DFT reaches this structure both by itself and after a learned potential has taken the relaxation's first steps. No distortion of lower symmetry was looked for, except any that an order of spins or orbitals brings, so the crystal may be unstable against one.", "The formation energy is relative to hcp Sc (ferromagnetic in r²SCAN, unlike the real metal; the moments lower that metal by about 40 meV per Sc atom), antiferromagnetic δ-Mn (lower in r²SCAN than its usual form) and ferromagnetic bcc Fe."]}, "run_times": {"relaxation_and_ground_state": ["The learned potential PET-OMat, first guess at the structure, which DFT may not use (19 atoms): 11 s on 4 vCPUs (AMD EPYC).", "r²SCAN single point, 3 runs (19 atoms, spin-polarised): from 57 s (50 k-points) to 2.0 min (112 k-points, light settings) on 4 vCPUs (Intel Xeon), summing to 4.5 min.", "r²SCAN relaxation, 4 runs (19 atoms, spin-polarised): from 22 s (80 k-points, 6 steps) to 1.9 min (175 k-points, 6 steps) on 16 vCPUs, summing to 3.6 min.", "r²SCAN single point, 8 runs (19 atoms, 112 k-points, spin-polarised, light settings): 15 to 27 s each on 4 vCPUs (AMD EPYC), summing to 2.5 min.", "r²SCAN single point, 9 runs (spin-polarised): from 11 s (19 atoms, 128 k-points, light settings) to 1.7 min (38 atoms, 64 k-points, light settings) on 16 vCPUs, summing to 6.0 min.", "r²SCAN single point with band energies (19 atoms, 400 k-points, bands at 110 k-points, spin-polarised): 61 s on 16 vCPUs (Intel Xeon).", "Together these used 3.3 vCPU-hours."]}}